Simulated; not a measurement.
{"formula": "Pd3CuSb8", "space_group": "R-3", "property": "plasma frequency and Fermi velocity", "method": {"name": "r²SCAN", "program": "The DFT code and BoltzTraP2 26.3.1", "known_error": "In our tests on 28 metals, its plasma frequencies missed the measured ones by 13% in the median and were mostly too high, most of all in the magnets Fe and FeSn, at 1.7 and 2.6 times the measured."}, "notes": ["BoltzTraP2 interpolated the bands from 926 irreducible k-points. The sums over the Fermi surface are at 300 K, without spin–orbit coupling. The plasma frequency is Drude's, unscreened. All electrons are taken to have one mean free path λ, which isn't calculated. Correlations that make electrons heavier are left out."], "values": {"plasma_frequency_eV": 3.24, "rms_fermi_velocity_1e5_m_per_s": 5.11, "resistivity_times_mean_free_path_1e-16_ohm_m2": 25.4, "lowest_plasma_frequency_eV": 3.19, "highest_plasma_frequency_eV": 3.36, "resistivity_times_mean_free_path_along_best_axis_1e-16_ohm_m2": 24.8, "resistivity_times_mean_free_path_along_worst_axis_1e-16_ohm_m2": 25.7}, "structure": {"cell": {"a": 9.187, "c": 11.314}, "sites": [["Pd", "9d", 0.5, 0, 0.5], ["Cu", "3b", 0, 0, 0.5], ["Sb", "6c", 0, 0, 0.1254], ["Sb", "18f", 0.0025, 0.2502, 0.6239]], "relaxed_in": "r²SCAN", "starting_structure": "a calculated one, made by putting other elements into a structure from the Materials Project or the Crystallography Open Database and relaxing it with the learned potential PET-OMat"}, "ground_state": {"method": "r²SCAN", "program": "dft", "energy_above_hull_meV_per_atom": 32, "magnetic_order": "none"}, "notes_on_the_results": {"notes": ["The plasma frequency is 3.19 eV in the ab plane and 3.36 along c, with a root mean square of 3.24. On their own k-mesh, these sums have 0.35 states per eV and atom at the Fermi level.", "The resistivity times λ is 25.7 × 10⁻¹⁶ Ω m² in the ab plane and 24.8 along c, with a harmonic mean of 25.4."]}, "run_times": {"this_property": ["r²SCAN single point with band energies, 7 runs (12 atoms, 196 k-points): from 10 s (bands at 46 k-points) to 48 s (bands at 926 k-points) on 16 vCPUs (AMD EPYC), summing to 3.5 min.", "BoltzTraP2, band interpolation and Boltzmann transport, 4 runs (12 atoms, 5 bands): from 3 s (46 irreducible k-points) to 6 s (926 irreducible k-points) on 4 vCPUs (AMD EPYC), summing to 17 s.", "Together these used 56 vCPU-minutes."]}}